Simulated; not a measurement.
{"conductor": "Al (fcc)", "boundary": "Σ11 (113)[1-10] symmetric tilt boundary", "disorientation_deg": 50.5, "guest": "Ti", "series": ["The resistance that guests add to the Σ11 (113)[1-10] symmetric tilt boundary of Al (fcc)", "The resistance that Ti adds to conductors' grain boundaries"], "method": "Landauer transmission at zero bias between two semi-infinite perfect crystals, from plane-wave PAW DFT in our DFT code, in r²SCAN, PBEsol and LAK (the meta-GGA of Lebeda, Aschebrock and Kümmel), all on one structure. The junction's potential comes from a slab of 39 atoms, with about 15 Å or more of each crystal, k-points that span 38 Å or more, a Gaussian smearing of 0.1 eV and no search for lower electronic states. Each crystal's potential comes from a bulk run of its own. The plane waves fade out smoothly around 360 eV in r²SCAN, 330 eV in PBEsol and 570 eV in LAK. The conductance per area, G, is averaged over the electrons' energies at 300 K, with the atoms at rest, and is summed over 1,445 inequivalent k-points in r²SCAN, which the program refined. With G₁ and G₂ the perfect crystals' ballistic conductances, the specific resistance is 1/G − (1/G₁ + 1/G₂)/2, a formula that takes the arriving electrons' directions to be randomised. 1 fΩ m² is 10⁻¹⁵ Ω m². Those sizes and methods are of the cell with 7.56 guests per nm². The clean boundary has the same cutoffs, in its own repeat.", "structure_found_by": "The clean boundary is flat, ordered and at 0 K. 2,033 trials on interatomic potentials, ranked by the learned potential PET-MAD, proposed its forms. r²SCAN relaxed the best in a periodic bicrystal, whose boundaries are about 13 Å apart, and this is the lowest that ended soundly, or the simplest that ties with it. It was then set between two perfect crystals at r²SCAN's lattice, which were held at the offset of that bicrystal's grains, and r²SCAN relaxed the 18 Å between them again, in a slab with about 7 Å or more of each. At 1.08 guests per nm², a learned potential proposed the guest's sites, r²SCAN relaxed 4 of them, and the lowest sound one was taken. Each denser cell starts from that site in a smaller repeat, with no new search, so it needn't be the lowest form at its coverage, and whether it would form wasn't calculated. Every cell was relaxed as a bicrystal with guests at one of its two boundaries, whose grains could part and slide, and then between perfect crystals as the clean one was. The guests are an ordered array, and not a random one. The dilute guest had no moment over 0.1 μB, so no cell has spin.", "tests": "On 15 ordered grain boundaries in 11 conductors, 25 Å of each crystal in the slab changed the resistance by at most 0.5%. Relaxing a region about 10 Å thicker around each of those boundaries changed its resistance by at most 2%. As a second code, SIESTA with TBtrans repeated 200 of our smaller ordered boundaries in PBEsol, on the same structures and by the same formula. Of those, 95 had a guest, and 183 were drawn at random. It gave no result on 2 more. Our DFT code's whole resistance differed from SIESTA's by a median 1.3%, and by at most 20%. In seven null tests, in which the guest was the host's own atom in a shaken supercell, the resistance came within 1.5% of the clean boundary's, and our margin for a real change is twice that. Without the refined run, what the guests add in the main method moved by a median 0.2% of the clean boundary's resistance, and by at most 3%, in 51 cells of 19 cases. A null test at copper's coherent twin was then 3.6% off, so without that run the margin is 7% at a boundary that reflects under a tenth.", "lab_check": "We found no usable measurement of what a known amount of an impurity adds to a boundary's resistance. On elemental metals' clean boundaries this method missed its lab check, as in earlier studies, since real polycrystals resisted up to several times as much.", "the_dilute_site": {"about": "In r²SCAN, PBEsol and RPBE, on r²SCAN's structures, scaled to each method's lattice, at a fixed length and at 0 K. A negative energy favours the boundary over the guest's lowest site in the bulk. In 20 tests, twice the area moved such an energy by about 0.04 eV on average (3 to 6% of the mean size), and by 0.2 eV at most. The lab check above isn't of these energies.", "sort": "in place of Al", "distance_from_the_boundary's_plane_A": 3.69}, "by_coverage": [{"guests_per_nm2": 1.08, "guests'_spacing_along_their_rows_and_between_those_A": [9.4, 9.9], "doubts": ["Some of these results are doubtful; see the notes after them."], "results": {"r²SCAN": {"specific_resistance_fOhm_m2": 0.445, "conductance_per_fOhm_m2": 0.8759, "perfect_crystal's_ballistic_conductance_per_fOhm_m2": 1.43, "percent_of_channels_reflected": 38.9, "program's_estimate_of_the_k_sum's_error_in_the_conductance_percent": 0.8}, "PBEsol": {"specific_resistance_fOhm_m2": 0.39, "conductance_per_fOhm_m2": 0.9526, "perfect_crystal's_ballistic_conductance_per_fOhm_m2": 1.52, "percent_of_channels_reflected": 37.2, "program's_estimate_of_the_k_sum's_error_in_the_conductance_percent": 0.9}, "LAK": {"specific_resistance_fOhm_m2": 0.457, "conductance_per_fOhm_m2": 0.8569, "perfect_crystal's_ballistic_conductance_per_fOhm_m2": 1.41, "percent_of_channels_reflected": 39.2, "program's_estimate_of_the_k_sum's_error_in_the_conductance_percent": 0.7}}, "clean_boundary's_specific_resistance_fOhm_m2": {"r²SCAN": 0.347, "PBEsol": 0.29, "LAK": 0.361}, "added_resistance_fOhm_m2": {"r²SCAN": 0.098, "PBEsol": 0.1, "LAK": 0.096}, "added_as_percent_of_the_clean": {"r²SCAN": 28, "PBEsol": 35, "LAK": 27}, "agreement": "All 3 methods with a value have it raise the resistance, by 27% to 35%.", "in_r²SCAN": {"guest's_neighbours_within_1.25_times_its_shortest_bonds_A": {"Al": [2.77, 2.77, 2.8, 2.8, 2.8, 2.8, 2.8, 2.8, 2.8, 2.81, 2.81, 2.83]}, "widening_over_the_clean_boundary_A": 0.0, "grains'_slide_from_the_start_A": 0.01, "largest_change_in_a_distance_under_3.5_A_from_the_start_A": 0.02, "guest's_Bader_charge_e": "left out, as the program doubted its basins"}, "notes_on_the_results": {"doubts": ["In r²SCAN and PBEsol and LAK this cell or the clean one lacks the second, refined self-consistent run, so their difference is less sure."]}}, {"guests_per_nm2": 2.52, "guests'_spacing_along_their_rows_and_between_those_A": [6.3, 6.3], "doubts": ["Some of these results are doubtful; see the notes after them."], "results": {"r²SCAN": {"specific_resistance_fOhm_m2": 0.613, "conductance_per_fOhm_m2": 0.7642, "perfect_crystal's_ballistic_conductance_per_fOhm_m2": 1.44, "percent_of_channels_reflected": 46.9, "program's_estimate_of_the_k_sum's_error_in_the_conductance_percent": 0.8}, "PBEsol": {"specific_resistance_fOhm_m2": 0.548, "conductance_per_fOhm_m2": 0.8276, "perfect_crystal's_ballistic_conductance_per_fOhm_m2": 1.52, "percent_of_channels_reflected": 45.4, "program's_estimate_of_the_k_sum's_error_in_the_conductance_percent": 0.8}, "LAK": {"specific_resistance_fOhm_m2": 0.626, "conductance_per_fOhm_m2": 0.7494, "perfect_crystal's_ballistic_conductance_per_fOhm_m2": 1.41, "percent_of_channels_reflected": 46.9, "program's_estimate_of_the_k_sum's_error_in_the_conductance_percent": 0.8}}, "clean_boundary's_specific_resistance_fOhm_m2": {"r²SCAN": 0.347, "PBEsol": 0.29, "LAK": 0.361}, "added_resistance_fOhm_m2": {"r²SCAN": 0.267, "PBEsol": 0.258, "LAK": 0.266}, "added_as_percent_of_the_clean": {"r²SCAN": 77, "PBEsol": 89, "LAK": 74}, "agreement": "All 3 methods with a value have it raise the resistance, by 74% to 89%.", "in_r²SCAN": {"guest's_neighbours_within_1.25_times_its_shortest_bonds_A": {"Al": [2.78, 2.78, 2.79, 2.79, 2.8, 2.8, 2.81, 2.81, 2.82, 2.82, 2.82, 2.83]}, "widening_over_the_clean_boundary_A": 0.01, "grains'_slide_from_the_start_A": 0.01, "largest_change_in_a_distance_under_3.5_A_from_the_start_A": 0.08, "guest's_Bader_charge_e": "left out, as the program doubted its basins"}, "notes_on_the_results": {"doubts": ["In r²SCAN and PBEsol and LAK this cell or the clean one lacks the second, refined self-consistent run, so their difference is less sure."]}}, {"guests_per_nm2": 7.56, "guests'_spacing_along_their_rows_and_between_those_A": [2.8, 4.7], "doubts": ["Some of these results are doubtful; see the notes after them."], "results": {"r²SCAN": {"specific_resistance_fOhm_m2": 1.32, "conductance_per_fOhm_m2": 0.4973, "perfect_crystal's_ballistic_conductance_per_fOhm_m2": 1.44, "percent_of_channels_reflected": 65.4, "program's_estimate_of_the_k_sum's_error_in_the_conductance_percent": 0.8}, "PBEsol": {"specific_resistance_fOhm_m2": 1.25, "conductance_per_fOhm_m2": 0.5239, "perfect_crystal's_ballistic_conductance_per_fOhm_m2": 1.52, "percent_of_channels_reflected": 65.4, "program's_estimate_of_the_k_sum's_error_in_the_conductance_percent": 0.8}, "LAK": {"specific_resistance_fOhm_m2": 1.31, "conductance_per_fOhm_m2": 0.4949, "perfect_crystal's_ballistic_conductance_per_fOhm_m2": 1.41, "percent_of_channels_reflected": 64.9, "program's_estimate_of_the_k_sum's_error_in_the_conductance_percent": 0.7}}, "clean_boundary's_specific_resistance_fOhm_m2": {"r²SCAN": 0.347, "PBEsol": 0.29, "LAK": 0.361}, "added_resistance_fOhm_m2": {"r²SCAN": 0.969, "PBEsol": 0.959, "LAK": 0.951}, "added_as_percent_of_the_clean": {"r²SCAN": 279, "PBEsol": 331, "LAK": 264}, "agreement": "All 3 methods with a value have it raise the resistance, by 264% to 331%.", "in_r²SCAN": {"guest's_neighbours_within_1.25_times_its_shortest_bonds_A": {"Al": [2.74, 2.74, 2.77, 2.77, 2.78, 2.78, 2.79, 2.79, 2.83, 2.84], "Ti": [2.82, 2.82]}, "widening_over_the_clean_boundary_A": -0.09, "grains'_slide_from_the_start_A": 0.04, "largest_change_in_a_distance_under_3.5_A_from_the_start_A": 0.05, "guest's_Bader_charge_e": "left out, as the program doubted its basins"}, "notes_on_the_results": {"doubts": ["In r²SCAN and PBEsol and LAK this cell or the clean one lacks the second, refined self-consistent run, so their difference is less sure."]}}], "the_boundary": {"about": "In r²SCAN, for the clean boundary in the periodic bicrystal. A bond joins atoms within 3.41 Å. An atom is disturbed if its neighbours lie, as a root mean square, over a tenth of the shortest bond from their places in either grain. So small an energy is sensitive to the k-points. ", "lattice_constants_A": [3.995, 3.995, 3.995], "energy_J_m2": 0.238, "excess_volume_A3_per_A2": 0.19, "repeat's_area_A2": 13.2, "the_boundary's_plane_is": "a mirror", "disturbed_atoms_per_nm2": 22.7, "net_bonds_missing_per_nm2": 7.6, "shortest_distances_A": {"bicrystal": {"Al–Al": 2.67}, "bulk": {"Al–Al": 2.82}}}, "structure_at_7.56_guests_per_nm2": {"guest's_place_among_the_atoms_between_counted_from_0": 4, "repeat_in_the_plane_A": [[2.8246, 0.0, 0.0], [1.4123, 4.6841, 0.0]], "lower_crystal": {"fills_the_heights_below_A": 4.351, "vectors_A": [[-2.8246, 0.0, 0.0], [1.4123, -4.6841, 0.0], [1.4123, -2.1292, 1.2044]], "atoms_A": [["Al", 0.706, 1.024, 6.158]]}, "atoms_between_A": [["Al", 2.118, 3.158, 4.969], ["Al", 0.706, 1.016, 6.163], ["Al", 3.531, 3.545, 7.401], ["Al", 2.118, 1.424, 8.6], ["Ti", 2.118, 4.012, 9.758], ["Al", 0.706, 1.916, 10.903], ["Al", 3.531, 4.488, 12.058], ["Al", 2.118, 2.29, 13.405], ["Al", 3.531, 4.426, 14.696], ["Al", 0.706, 1.871, 15.855], ["Al", 2.119, 3.991, 17.09], ["Al", 2.119, 1.431, 18.271], ["Al", 3.531, 3.561, 19.492], ["Al", 0.706, 1.008, 20.701], ["Al", 2.119, 3.134, 21.889]], "upper_crystal": {"fills_the_heights_above_A": 22.508, "vectors_A": [[2.8246, 0.0, 0.0], [-1.4123, 4.6841, 0.0], [-1.4123, 2.1292, 1.2044]], "atoms_A": [["Al", 3.531, 3.562, 19.497]]}}, "run_times": ["r²SCAN relaxation between two leads, in our DFT code, 2 runs (27 atoms): 7 to 40 s each on 16 vCPUs (AMD EPYC, Intel Xeon).", "r²SCAN relaxation of a bicrystal and its third vector, in our DFT code (154 atoms): 62 s on 32 vCPUs (AMD EPYC 9755).", "r²SCAN relaxation of a bicrystal and its third vector, in our DFT code (154 atoms): 10 s on one H100.", "r²SCAN relaxation between two leads, in our DFT code, 2 runs (81 to 189 atoms): 51 to 148 s each on 32 vCPUs (AMD EPYC 9755).", "r²SCAN transmission in our DFT code, 2 runs (117 to 273 atoms): 63 to 185 s each on one H100.", "PBEsol transmission in our DFT code, 2 runs (117 to 273 atoms): 52 to 150 s each on one H100.", "LAK transmission in our DFT code, 2 runs (117 to 273 atoms): 77 to 313 s each on one H100.", "r²SCAN transmission in our DFT code, 2 runs (39 atoms): 187 to 316 s each on 16 vCPUs (AMD EPYC 9755).", "PBEsol transmission in our DFT code, 2 runs (39 atoms): 177 to 283 s each on 16 vCPUs (AMD EPYC 9755, Intel Xeon 6975P-C).", "LAK transmission in our DFT code, 2 runs (39 atoms): 260 to 393 s each on 16 vCPUs (AMD EPYC, Intel Xeon 6975P-C).", "r²SCAN relaxation of a bicrystal and its third vector, in our DFT code, 4 runs (22 to 66 atoms): 7 to 38 s each on 16 vCPUs (AMD EPYC, AMD EPYC 9755, Intel Xeon)."]}